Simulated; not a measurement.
{"formula": "Sc3NiPt2Sn3", "space_group": "P-62m", "property": "optical response and colour of a metal", "method": {"name": "r²SCAN", "program": "dft", "known_error": "In our tests on 21 metals, its reflectance near 633 nm missed the measured one by 4 percentage points in the median, but by 19 to 28 in copper, TiN and AuAl₂, and in an earlier test by 38 in VN."}, "notes": ["The spectrum is that of independent particles, without local fields or spin–orbit coupling. The free electrons' damping isn't calculated, but taken as 0.1 eV. The transitions between bands are smeared by 0.1 eV, and their lifetimes, which would smooth peaks and dips, are left out.", "A reflectance is a flat surface's at normal incidence, and the colour is that of its mirror reflection in daylight. They and ε are means over polarisations. The film is free-standing and has that mean ε, and the sunlight is AM1.5G. The sphere is far smaller than the wavelength, and a value for a range is a mean over photon energy. The dip is the lowest clear local minimum from 390 to 750 nm, and its place is only rough.", "The lowest plasmon is taken as the first energy at which ε₁ rises through zero with an ε₂ under 2, or under 5 if that zero is sharp. The strongest peak of energy loss can lie far higher. Over 8 eV ε₁ often grazes zero, so the plasmon can be many eV wide, and another zero could have counted. Its energy hasn't been tested against measurement."], "caution": "Some of these results are doubtful; see the notes after them.", "values": {"unscreened_plasma_energy_of_free_electrons_eV": 3.23, "least_unscreened_plasma_energy_over_polarisations_eV": 1.31, "polarisation_of_plasmon_and_onset": "along c", "lowest_plasmon_eV": 14.12, "interband_onset_eV": null, "reflectance_percent": {"450 nm": 47, "550 nm": 49, "633 nm": 50, "650 nm": 52}, "permittivity_at_633_nm": {"ε1": 6.8, "ε2": 22}, "dip_in_reflectance": {"wavelength_nm": 450, "reflectance_percent": 47}, "interband_ε2": {"0.5 eV": 4.5, "0.75 eV": 21, "1 eV": 29, "1.25 eV": 27, "1.5 eV": 27, "2 eV": 21, "3 eV": 19, "5 eV": 9.7}, "colour_CIELAB": {"L*": 75, "a*": -1, "b*": 1, "C*": 1}, "sunlight_absorbed_by_an_opaque_piece_percent": 45, "daylight_through_a_10_nm_film_percent": 22, "width_of_hyperbolic_range_eV": 0.21, "absorption_of_a_small_sphere_in_water_um2_per_um3": {"400 to 700 nm": 12, "700 to 1350 nm": 3.7}, "mean_interband_ε2_from_800_to_2500_nm": 24}, "structure": {"cell": {"a": 7.379, "c": 3.565}, "sites": [["Sc", "3f", 0.3952, 0, 0], ["Ni", "1a", 0, 0, 0], ["Pt", "2d", "1/3", "2/3", 0.5], ["Sn", "3g", 0.7398, 0, 0.5]], "relaxed_in": "r²SCAN", "starting_structure": "a guess, made by putting other elements into another crystal's structure, and relaxing or resizing it with learned potentials"}, "ground_state": {"method": "r²SCAN", "program": "dft", "energy_above_hull_meV_per_atom": 0, "magnetic_order": "none"}, "notes_on_the_results": {"notes": ["The free electrons' plasma energy is 3.23 eV (1.3 across c and 5.3 along c). The plasmon is given for light polarised along c, where the crystal conducts best. That polarisation's ε₁ first rises through zero at 0.66 eV, but with an ε₂ of 25 that is too damped to count as a plasmon. The lowest zero that is sharp, or has little loss, is the plasmon at 14.12 eV.", "Up to 8 eV, the mean ε₂ of the transitions between bands has a local peak of 30 at 1.0 eV. For light polarised along c, the ε₂ of the transitions between bands is already over 1 at 0.3 eV, the lowest energy that is looked at, so no onset is given. A clear window, in which it stays under 1 just above the plasmon, is looked for only where the plasmon lies under 5 eV.", "At 633 nm, by axis, ε is 10 + 28i across c and −0.57 + 8.2i along c. Depending on the polarisation, it reflects 55% across c and 40% along c, a contrast of 15 points.", "Between 0.5 and 5 eV, a small sphere of it in water absorbs with its most prominent peak at 1.93 eV, where its cross-section for each volume is 12 μm² per μm³ and ε is −1.5 + 8.3i for the polarisation that absorbs most. By 5 eV that cross-section has risen further, to 55. The sphere's plasmon needs ε₁ near −3.5 and a small ε₂.", "From 0.38 eV to 0.59 eV the crystal is hyperbolic: ε₁ is negative for one polarisation and positive for another, and in both larger in size than ε₂. The loss matters least at 0.47 eV, where ε is 22 + 7.3i across c and −77 + 28i along c. Its lower end is set by the positive ε₁, and just beyond it ε is 13 + 15i across c. Its upper end is set by the negative ε₁, and just beyond it ε is −19 + 20i along c.", "Its free electrons move almost only along one direction. Such a metal often opens a gap by a Peierls distortion, which needs a larger cell or less symmetry than the relaxation allows."]}, "run_times": {"this_property": ["r²SCAN single point with independent-particle optics (9 atoms, 432 k-points, 146 bands, k·p interpolation between the k-points): 2.2 min on 4 vCPUs (AMD EPYC)."]}}